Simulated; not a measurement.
{"formula": "Ba2Sr2In2N", "space_group": "I4_1/amd", "property": "plasma frequency and Fermi velocity", "method": {"name": "r²SCAN", "program": "The DFT code and BoltzTraP2 26.3.1", "known_error": "In our tests on 28 metals, its plasma frequencies missed the measured ones by 13% in the median and were mostly too high, most of all in the magnets Fe and FeSn, at 1.7 and 2.6 times the measured."}, "notes": ["BoltzTraP2 interpolated the bands from 302 irreducible k-points. The sums over the Fermi surface are at 300 K, without spin–orbit coupling. The plasma frequency is Drude's, unscreened. All electrons are taken to have one mean free path λ, which isn't calculated. Correlations that make electrons heavier are left out.", "These are the figures of the magnetic order that is given, and can change much with that order."], "caution": "The crystal's structure or ground state is in some doubt; see the notes after the results.", "structure": {"origin_choice": 2, "cell": {"a": 5.344, "c": 31.537}, "sites": [["Ba", "8e", 0, 0.25, 0.792], ["Sr", "8e", 0, 0.25, 0.1257], ["In", "8e", 0, 0.25, 0.286], ["N", "4a", 0, 0.75, 0.125]], "relaxed_in": "r²SCAN", "starting_structure": "a calculated one, made by putting other elements into a structure from the Materials Project or the Crystallography Open Database and relaxing it with the learned potential PET-OMat"}, "values": {"plasma_frequency_eV": 1.85, "rms_fermi_velocity_1e5_m_per_s": 2.54, "resistivity_times_mean_free_path_1e-16_ohm_m2": 42.2, "lowest_plasma_frequency_eV": 0.66, "highest_plasma_frequency_eV": 2.22, "resistivity_times_mean_free_path_along_best_axis_1e-16_ohm_m2": 29.9, "resistivity_times_mean_free_path_along_worst_axis_1e-16_ohm_m2": 235, "spin_polarisation_of_current_percent": -23}, "ground_state": {"method": "r²SCAN", "program": "dft", "energy_above_hull_meV_per_atom": 31, "magnetic_order": "ferromagnetic", "kind_of_order_is_decided_in_this_method": false}, "notes_on_the_results": {"notes": ["The plasma frequency is 2.22 eV in the ab plane and 0.66 along c, with a root mean square of 1.85.", "The resistivity times λ is 29.9 × 10⁻¹⁶ Ω m² in the ab plane and 235 along c, with a harmonic mean of 42.2.", "The mean plasma frequency is 1.14 eV for the majority spin and 1.45 eV for the minority spin, which add in squares. In these sums the two spins have 0.12 and 0.53 states per eV and atom, with root-mean-square velocities of 3.62 and 2.22 × 10⁵ m/s. With one relaxation time, the current's spin polarisation is 23%, in favour of the minority spin.", "The remaining notes are on the crystal's structure and ground state.", "The magnetic order is undecided, since a rougher run with opposed spins, which are slight within the atomic spheres, ended near or below parallel spins and wasn't followed up. DFT often gives a metal weak moments that the real one lacks, so this one's may not be real."]}, "run_times": {"this_property": ["r²SCAN single point with band energies, 7 runs (14 atoms, 243 k-points, spin-polarised): from 28 s (bands at 30 k-points) to 75 s (bands at 320 k-points) on 16 vCPUs (AMD EPYC), summing to 6.2 min.", "BoltzTraP2, band interpolation and Boltzmann transport, 4 runs (14 atoms, 16 bands): from 2 s (30 irreducible k-points) to 5 s (132 irreducible k-points) on 4 vCPUs (Intel Xeon), summing to 14 s.", "Together these used 1.7 vCPU-hours."]}}